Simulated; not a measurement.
{"formula": "Ca2MnAs2", "space_group": "Cmc2_1", "property": "phonon spectrum", "method": {"name": "harmonic phonons by finite displacements in r²SCAN", "program": "The DFT code for the forces and phonopy 4.13 for the interpolation, with our own scripts for the force constants and sums", "known_error": "In our tests of r²SCAN on magnetic insulators, mostly with a U, the highest optical frequency at Γ, without any longitudinal shift, was typically 1% from the measured one and at worst 35% (17 crystals), and the entropy, which lacks the spins' part, up to 22% too low (4)."}, "notes": ["The force constants are from frozen waves at 8 distinct wavevectors, on a superlattice that is at least 8 Å across.", "Its magnetic state has less symmetry than its space group, as has any distortion that comes with it, which can split modes, and where it makes two kinds of one named point, the softer is listed.", "The LO–TO splitting is from Born charges and ε∞ found by perturbation theory with PBEsol+U, on the crystal as relaxed in PBEsol+U, with a U of 3.9 eV on Mn, so the longitudinal modes and the highest frequency are less sure than the rest.", "The optical frequencies at Γ are without the shift of the longitudinal modes.", "On a superlattice under 10 Å across the displacements may be off by 5% or more, since it has few of the long waves on which they rest.", "The sums over the modes are given whether or not the crystal survives to each temperature, and leave out anharmonicity, thermal expansion and the spins' part.", "An instability between the calculated wavevectors could be missed, as could a weak one to a uniform strain.", "The Debye temperature is that of a Debye spectrum with the same mean frequency, and can lie far from the usual one, which rests on the sound waves.", "The dispersion's lines are in the reciprocal axes of the conventional cell, and run from Γ up to the wave that doubles the primitive cell. A point with * is interpolated, which is least sure for the lowest branches, and can make a real mode imaginary. At ζ = 0 the longitudinal modes have their shift for that direction. On a superlattice under 10 Å across, a low mode with * can be off by half or more, as one was in our test of HfVGe. The moments make some equivalent directions unlike. Each line is only one of those, and its indices don't say which.", "Wavevectors q are in the reciprocal axes of the conventional cell. After ≡ comes the shortest equivalent one.", "The remaining notes are on the crystal's structure and ground state.", "r²SCAN can choose the wrong magnetic order, or give one to a crystal that really has none."], "caution": "The crystal's structure or ground state is in some doubt; see the notes after the results.", "structure": {"cell": {"a": 4.225, "b": 15.911, "c": 7.267}, "sites": [["Ca", "4a", 0, 0.0343, 0], ["Ca", "4a", 0, 0.2038, 0.3388], ["Mn", "4a", 0, 0.4058, 0.1506], ["As", "4a", 0, 0.1717, 0.7393], ["As", "4a", 0, 0.4387, 0.7953]], "relaxed_in": "r²SCAN", "starting_structure": "a calculated one from the Alexandria database"}, "values": {"has_imaginary_modes": false, "highest_frequency_cm-1": 264, "optical_frequencies_at_gamma_cm-1": [90, 96, 101, 113, 117, 125, 127, 135, 138, 141, 147, 152, 155, 163, 173, 174, 183, 192, 192, 196, 199, 216, 220, 237, 240, 240, 250], "highest_longitudinal_frequency_at_gamma_cm-1": 264, "frequencies_at_zone_boundary_cm-1": {"q = (1, 0, 1/2) ≡ (0, 1, 1/2)": [46, 46, 75, 75, 100, 100, 109, 109, 113, 113, 135, 135, 149, 149, 154, 154, 167, 167, 179, 179, 188, 188, 210, 210, 234, 234, 240, 240, 248, 248], "q = (1, 0, 0) ≡ (0, 1, 0)": [46, 55, 74, 74, 83, 100, 107, 109, 118, 129, 130, 134, 139, 152, 154, 161, 164, 169, 174, 189, 191, 196, 196, 216, 223, 230, 239, 242, 245, 251], "q = (0, 0, 1/2)": [49, 49, 66, 66, 74, 74, 114, 114, 123, 123, 135, 135, 145, 145, 156, 156, 171, 171, 179, 179, 190, 190, 211, 211, 233, 233, 240, 240, 247, 247], "q = (1/2, 1/2, 1/2)": [57, 57, 99, 99, 104, 104, 112, 112, 137, 137, 141, 141, 151, 151, 164, 164, 171, 171, 186, 186, 192, 192, 203, 203, 209, 209, 237, 237, 246, 246], "q = (1/2, 1/2, 0)": [76, 87, 94, 101, 103, 113, 119, 122, 128, 129, 136, 141, 144, 160, 161, 163, 166, 173, 176, 183, 185, 191, 202, 206, 212, 214, 224, 231, 250, 259]}, "dispersion_cm-1": {"(ζ, 0, 0)": {"ζ = 0": [0, 0, 0, 90, 96, 101, 113, 118, 125, 127, 135, 138, 141, 149, 152, 155, 163, 173, 174, 183, 191, 192, 196, 216, 220, 225, 237, 240, 250, 264], "ζ = 1/2*": [77, 87, 94, 98, 106, 113, 118, 120, 128, 131, 136, 142, 146, 160, 160, 162, 166, 172, 176, 183, 186, 191, 203, 205, 212, 213, 225, 229, 254, 256], "ζ = 1": [46, 55, 74, 74, 83, 100, 107, 109, 118, 129, 130, 134, 139, 152, 154, 161, 164, 169, 174, 189, 191, 196, 196, 216, 223, 230, 239, 242, 245, 251]}, "(0, ζ, 0)": {"ζ = 0": [0, 0, 0, 90, 96, 102, 113, 117, 125, 127, 135, 139, 141, 147, 152, 163, 164, 173, 174, 183, 191, 196, 199, 216, 220, 234, 237, 240, 241, 253], "ζ = 1/2*": [28, 32, 48, 89, 90, 98, 108, 117, 123, 131, 133, 134, 140, 147, 155, 159, 164, 173, 174, 186, 192, 196, 198, 216, 221, 231, 239, 241, 242, 252], "ζ = 1": [46, 55, 74, 74, 83, 100, 107, 109, 118, 129, 130, 134, 139, 152, 154, 161, 164, 169, 174, 189, 191, 196, 196, 216, 223, 230, 239, 242, 245, 251]}, "(0, 0, ζ)": {"ζ = 0": [0, 0, 0, 91, 96, 101, 113, 117, 125, 127, 135, 138, 141, 147, 152, 155, 163, 173, 174, 185, 192, 194, 199, 216, 220, 231, 240, 241, 244, 250], "ζ = 1/4*": [29, 36, 43, 82, 86, 88, 104, 118, 125, 129, 132, 143, 145, 146, 147, 158, 167, 171, 180, 183, 186, 197, 202, 213, 229, 231, 240, 240, 246, 249], "ζ = 1/2": [49, 49, 66, 66, 74, 74, 114, 114, 123, 123, 135, 135, 145, 145, 156, 156, 171, 171, 179, 179, 190, 190, 211, 211, 233, 233, 240, 240, 247, 247]}}, "density_of_states": {"bin_width_cm-1": 20, "percent_of_modes": [0, 1, 3, 4, 7, 10, 12, 12, 12, 12, 9, 9, 7, 0]}, "mean_frequency_cm-1": 159, "mean_frequency_by_element_cm-1": {"Ca": 171, "Mn": 164, "As": 144}, "debye_temperature_of_the_mean_frequency_K": 304, "widest_gap_cm-1": 0, "zero_point_energy_meV_per_atom": 29.5, "vibrational_free_energy_meV_per_atom": {"50 K": 29, "100 K": 25, "200 K": 6, "298 K": -24, "600 K": -161, "1000 K": -401}, "vibrational_entropy_J_per_K_mol_atoms": {"50 K": 3.2, "100 K": 11.3, "200 K": 25.0, "298 K": 34.1, "600 K": 51.1, "1000 K": 63.7}, "isochoric_heat_capacity_J_per_K_mol_atoms": {"50 K": 7.1, "100 K": 16.3, "200 K": 22.2, "298 K": 23.6, "600 K": 24.6, "1000 K": 24.8}, "isochoric_specific_heat_at_298_K_J_per_g_K": 0.415, "mean_on_site_force_constant_N_per_m": {"Ca": 75, "Mn": 99, "As": 104}, "rms_displacement_along_one_axis_at_298_K_Å": {"Ca": 0.106, "Mn": 0.098, "As": 0.095}, "rms_displacement_along_one_axis_at_0_K_Å": {"Ca": 0.054, "Mn": 0.047, "As": 0.043}, "rms_displacement_by_axis_at_298_K_Å": {"Ca": {"a": 0.099, "b": 0.108, "c": 0.111}, "Mn": {"a": 0.09, "b": 0.099, "c": 0.104}, "As": {"a": 0.085, "b": 0.096, "c": 0.104}}}, "ground_state": {"method": "r²SCAN", "program": "dft", "energy_above_hull_meV_per_atom": 0, "magnetic_order": "antiferromagnetic"}, "notes_on_the_results": {"notes": ["The zone's boundary is listed only where a wave doubles the cell. The softest mode there has 51% of its kinetic energy on As, 33% on Ca and 15% on Mn.", "The spectrum has no gap wider than 6 cm⁻¹.", "The forces are those of its calculated antiferromagnetic order at 0 K.", "The remaining notes are on the crystal's structure and ground state.", "Without a U, the gap in r²SCAN of a compound with moments on an open d shell can be several times too narrow."]}, "run_times": {"this_property": ["r²SCAN single point, 136 runs (spin-polarised): from 19 s to 74 s (both of those: 20 atoms, 64 k-points) on 16 vCPUs (AMD EPYC), summing to 1.9 h.", "PBEsol+U single point (20 atoms, 24 k-points, spin-polarised): 35 s on 4 vCPUs (AMD EPYC).", "PBEsol+U single point (20 atoms, 90 k-points, spin-polarised): 24 s on 16 vCPUs (AMD EPYC).", "PBEsol+U relaxation (20 atoms, 24 k-points, spin-polarised, 5 steps): 17 s on 16 vCPUs (AMD EPYC).", "PBEsol+U single point with band energies, 3 runs (20 atoms, 90 k-points, spin-polarised): from 34 s (bands at 20 k-points) to 70 s (bands at 76 k-points) on 16 vCPUs (AMD EPYC), summing to 2.3 min.", "PBEsol+U DFPT permittivity and Born charges with their ground state (20 atoms, 54 k-points, further k-points of its own for the field's response, spin-polarised): 2.0 min on 16 vCPUs (AMD EPYC).", "phonopy, phonon spectrum and thermal properties from given force constants (10 atoms): 2 s on 4 vCPUs (Intel Xeon).", "phonopy, phonon density of states from given force constants (10 atoms): 2 s on 4 vCPUs (Intel Xeon).", "phonopy, phonon dispersion from given force constants (10 atoms): 1 s on 4 vCPUs (Intel Xeon).", "Together these used 31 vCPU-hours."]}}